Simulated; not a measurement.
{"formula": "Ba4MgAg3", "space_group": "Pmm2", "property": "optical response and colour of a metal", "method": {"name": "r²SCAN", "program": "dft", "known_error": "In our tests on 21 metals, its reflectance near 633 nm missed the measured one by 4 percentage points in the median, but by 19 to 28 in copper, TiN and AuAl₂, and in an earlier test by 38 in VN."}, "notes": ["The spectrum is that of independent particles, without local fields or spin–orbit coupling. The free electrons' damping isn't calculated, but taken as 0.1 eV. The transitions between bands are smeared by 0.1 eV, and their lifetimes, which would smooth peaks and dips, are left out.", "A reflectance is a flat surface's at normal incidence, and the colour is that of its mirror reflection in daylight. They and ε are means over polarisations. The film is free-standing and has that mean ε, and the sunlight is AM1.5G. The sphere is far smaller than the wavelength, and a value for a range is a mean over photon energy.", "r²SCAN puts the filled d bands of Ag too high, so any transitions from them begin too low, in a true metal by some tenths of an eV.", "The lowest plasmon is taken as the first energy at which ε₁ rises through zero with an ε₂ under 2, or under 5 if that zero is sharp. The strongest peak of energy loss can lie far higher."], "values": {"unscreened_plasma_energy_of_free_electrons_eV": 2.87, "least_unscreened_plasma_energy_over_polarisations_eV": 1.98, "polarisation_of_plasmon_and_onset": "along b", "lowest_plasmon_eV": 7.44, "interband_onset_eV": null, "reflectance_percent": {"450 nm": 46, "550 nm": 55, "633 nm": 61, "650 nm": 62}, "permittivity_at_633_nm": {"ε1": -6.4, "ε2": 7.5}, "interband_ε2": {"0.5 eV": 52, "0.75 eV": 46, "1 eV": 33, "1.25 eV": 22, "1.5 eV": 13, "2 eV": 7.2, "3 eV": 4.7, "5 eV": 2.8}, "plasmonic_quality_−ε1/ε2_at_633_nm": 0.86, "colour_CIELAB": {"L*": 79, "a*": 1, "b*": 9, "C*": 9}, "sunlight_absorbed_by_an_opaque_piece_percent": 38, "daylight_through_a_10_nm_film_percent": 51, "width_of_hyperbolic_range_eV": 0.0, "absorption_of_a_small_sphere_in_water_um2_per_um3": {"400 to 700 nm": 45, "700 to 1350 nm": 7.1}, "mean_interband_ε2_from_800_to_2500_nm": 32}, "structure": {"cell": {"a": 4.802, "b": 4.987, "c": 12.849}, "sites": [["Ba", "1a", 0, 0, 0], ["Ba", "1b", 0, 0.5, 0.2633], ["Ba", "1c", 0.5, 0, 0.478], ["Ba", "1d", 0.5, 0.5, 0.7769], ["Mg", "1a", 0, 0, 0.687], ["Ag", "1b", 0, 0.5, 0.5686], ["Ag", "1c", 0.5, 0, 0.1941], ["Ag", "1d", 0.5, 0.5, 0.07]], "relaxed_in": "r²SCAN", "starting_structure": "a calculated one from the Alexandria database"}, "ground_state": {"method": "r²SCAN", "program": "dft", "energy_above_hull_meV_per_atom": 28, "magnetic_order": "none"}, "notes_on_the_results": {"notes": ["The free electrons' plasma energy is 2.87 eV (2.9 along a, 3.5 along b and 2.0 along c). The plasmon is given for light polarised along b, where the crystal conducts best. That polarisation's ε₁ first rises through zero at 5.19 eV, but with an ε₂ of 2.5 that is too damped to count as a plasmon. With such a loss a zero counts only if its width is under a fifth of its energy, and this one's width is 2.93 eV. The lowest zero that is sharp, or has little loss, is the plasmon at 7.44 eV. By axis, the lowest plasmons are: 7.19 eV (a zero at 4.54 eV is too damped) along a, 7.44 eV (a zero at 5.19 eV is too damped) along b and 4.54 eV (a zero at 0.19 eV is too damped) along c.", "Up to 8 eV, the mean ε₂ of the transitions between bands has a local peak of 3.2 at 5.5 eV. For light polarised along b, the ε₂ of the transitions between bands is already over 1 at 0.3 eV, the lowest energy that is looked at, so no onset is given. A clear window, in which it stays under 1 just above the plasmon, is looked for only where the plasmon lies under 5 eV.", "At 633 nm, depending on the polarisation, it reflects 60% along a, 66% along b and 57% along c, a contrast of 8 points by the unrounded values.", "Between 0.5 and 5 eV, a small sphere of it in water absorbs with its most prominent peak at 3.53 eV, where its cross-section for each volume is 91 μm² per μm³ and ε is −2.9 + 3.1i for the polarisation that absorbs most. The sphere's plasmon needs ε₁ near −3.5 and a small ε₂.", "From 4.54 eV to 5.19 eV, ε₁ is negative for one polarisation and positive for another, and that is the widest of several such stretches. But to count as hyperbolic it has to be larger in size than ε₂ in both, and no such range is 0.05 eV wide. Within that stretch it comes nearest at 4.64 eV, where ε is 0.12 + 2.9i along a, −0.40 + 2.7i along b and 0.33 + 2.0i along c."]}, "run_times": {"this_property": ["r²SCAN single point with independent-particle optics (8 atoms, 196 k-points, 98-point k-mesh for the optics, 156 bands, k·p interpolation between the k-points): 3.4 min on 4 vCPUs (AMD EPYC)."]}}